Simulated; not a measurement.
{"formula": "K2Cu2HfSe4", "space_group": "C2/m", "property": "band gap", "method": {"name": "HSE06, without phonons or spin–orbit coupling, but for the values that name the coupling", "program": "dft", "known_error": "In our tests on nine compounds of Cu with an early transition metal, HSE06 was usually too wide, by 0.3 eV on average, and in two such oxides of Ag it was within 0.25."}, "notes": ["The change that spin–orbit coupling makes to the gap is from HSE06 made self-consistent with it."], "values": {"band_gap_eV": 0.66, "gap_type": "direct", "valence_top_at": "Γ", "conduction_bottom_at": "Γ", "least_direct_gap_eV": 0.66, "band_gap_with_spin_orbit_eV": 0.65, "least_direct_gap_with_spin_orbit_eV": 0.65}, "structure": {"cell": {"a": 14.486, "b": 3.936, "c": 7.763, "beta": 109.32}, "sites": [["K", "4i", 0.136, 0, 0.5659], ["Cu", "4i", 0.3156, 0, 0.0124], ["Hf", "2a", 0, 0, 0], ["Se", "4i", 0.1942, 0, 0.1828], ["Se", "4i", 0.4823, 0, 0.228]], "relaxed_in": "r²SCAN", "starting_structure": "a calculated one from the Alexandria database"}, "ground_state": {"method": "r²SCAN", "program": "dft", "energy_above_hull_meV_per_atom": 1, "band_gap_eV": 0.1, "band_gap_with_spin_orbit_eV": 0.1, "magnetic_order": "none"}, "notes_on_the_results": {"notes": ["The coupling changes the ground state's gap by at most a third, and on average narrows its direct gaps by under a third of the least one, so the bands are taken not to be inverted by it."]}, "run_times": {"this_property": ["HSE06 single point with band energies, 6 runs (9 atoms): from 16 s (36 k-points, bands at 3 k-points) to 35 s (36 k-points, bands at 5 k-points) on 16 vCPUs, summing to 2.3 min.", "HSE06 single point, 3 runs (9 atoms): from 15 s (60 k-points) to 26 s (80 k-points) on 16 vCPUs (AMD EPYC), summing to 58 s.", "HSE06+SOC single point (9 atoms, 60 k-points): 1.9 min on 16 vCPUs (AMD EPYC 9R45).", "HSE06+SOC single point with band energies (9 atoms, 60 k-points, bands at 5 k-points): 3.9 min on 32 vCPUs (AMD EPYC).", "Together these used 3.5 vCPU-hours."]}}